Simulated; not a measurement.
{"formula": "BaIrAsF", "space_group": "P4/nmm", "property": "Bader charges", "method": {"name": "r²SCAN, with Bader's analysis of the density", "program": "our DFT code", "known_error": "In our tests on over 100 crystals, our DFT code's and VASP's mean charges of an element differed by 0.01 e in the median, and by about 0.3 e at most, in perchlorates, where our DFT code's match a calculation with all the electrons."}, "notes": ["A Bader charge is not an oxidation state: in a salt it's usually smaller, and in an alloy it also counts how the atoms share the space.", "Our own script averages the atoms' charges, and gives any maximum of the density on a bond between two like atoms of a non-metal or metalloid to those atoms.", "Electrons between the atoms, as in an electride, count as an atom's unless the density has a maximum there.", "The values leave out spin–orbit coupling."], "structure": {"origin_choice": 2, "cell": {"a": 4.128, "c": 9.553}, "sites": [["Ba", "2c", 0.25, 0.25, 0.3315], ["Ir", "2a", 0.75, 0.25, 0], ["As", "2c", 0.25, 0.25, 0.8572], ["F", "2b", 0.75, 0.25, 0.5]], "relaxed_in": "r²SCAN", "starting_structure": "a calculated one from the Alexandria database"}, "values": {"mean_charges_e": {"Ba": 1.52, "Ir": -0.45, "As": -0.22, "F": -0.85}, "mean_basin_volumes_Å3": {"Ba": 24.1, "Ir": 20.5, "As": 22.2, "F": 14.6}}, "ground_state": {"method": "r²SCAN", "program": "our DFT code", "energy_above_hull_meV_per_atom": 0, "magnetic_order": "none"}, "run_times": {"this_property": ["Our DFT code, r²SCAN single point with Bader charges (8 atoms, 576 k-points): 25 s on 4 vCPUs (AMD EPYC)."]}}